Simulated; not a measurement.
{"film": "amorphous In–Zn oxide (In:Zn = 2:1)", "defect": "one added H", "series": "Added H atoms in amorphous In–Zn oxide (In:Zn = 2:1), from site to site", "method": "Plane-wave PAW DFT in our DFT code, at the one k-point (¼, ¼, ¼) and at the film's own fixed lattice. r²SCAN found the structures, with the middle of a smooth cutoff at 330 eV in the searches and then at 540 eV. HSE06, DD-PBE0 and HISS are single points at those structures, at 510 eV. DD-PBE0 has 1/ε∞ = 0.246 of exact exchange, by the film's calculated ε∞, and HISS is a double range-separated hybrid. An even number of electrons was relaxed without spin, and then tested for a lower magnetic state in r²SCAN, but in the hybrids only at saddles with a narrow gap. \"HSE06, relaxed\" is no single point, but has each structure converged again in HSE06. At each charge DFT relaxed starting structures about the site, and for a full shell that stayed there a learned potential proposed more. The lowest form at the site was taken, which needn't be the lowest in the cell. Where hops were searched, it then settled, step by step, into any lower minimum that it reaches with its electrons kept, either over less than 0.2 eV or, if that minimum is no hop away, by a way no higher than its lowest hop. Values are for the settled form unless they say otherwise. H was searched throughout one sphere, of radius 3.5 Å about an O, so its forms lie at different places. At +1 it's a hydroxyl. At −1 it was searched as H⁻ on metal, and separately as a hydroxyl beside two electrons that metals trap within 4.2 Å of the H, and a level takes the lower of those in each method unless it says otherwise. That second search mostly began by drawing two metals together as the O between them made way. It had no learned potential, hops or settling, so how fast its form arises is unknown, and charge 0 wasn't started from it. A formation energy has the Fermi level at the conduction edge, counts O from ½O₂ and H from ½H₂ at rest, and has Kumagai and Oba's correction for a charge's images. A level (q/q′) is the Fermi level at which those charges tie. Levels are counted from the same method's conduction edge in the perfect cell, with its atoms at rest, so a negative one is in the gap and a positive one in the band. That edge is at Γ, from a 2×2×2 mesh. Electrons that spread over more than a quarter of the atoms are the band's, and give no value. Atoms' shares and charges, lengths and harmonic wavenumbers are r²SCAN's. A free energy adds the ideal gas and three modes for each atom that comes or goes, and no other change in the film's vibrations or edges. To see whether the glass itself had relaxed, each full shell's form was undone, with any missing O put back in the best of up to 25 holes. A form one hop away wasn't, and may include such a gain. It's the end of one of the lowest few hops, and others may end lower. In, Ga and Zn count as bonded to O within 2.65, 2.35 and 2.5 Å, and to H within 2.45, 2.2 and 2.25. A bond to O is broken or made if it passes that by 0.15 Å on both sides. Coordinates are in Å from the O, the vacant site, the H or the middle of two H.", "film's_making": "The film is modelled by 8 cubic, periodic and stoichiometric cells of 168 atoms, with no surface and no hydrogen of their own. A learned potential cooled each from a melt, at 30 K/ps from 1,900 to 700 K, at no pressure. Most compositions were cooled more slowly, but those like this one then tend to crystallise. r²SCAN relaxed the cells to zero pressure, though a cube keeps a shear stress of about 1 GPa, and aged them: it put a vacancy (neutral, and +2) or a proton at each O, or a hydride beside each metal atom, relaxed, undid that and relaxed again, and kept any form that was over 0.04 eV lower with no O–O or metal–metal bond. A wider search can still find lower ones. A sputtered or ALD film isn't made so, and its structure may differ.", "known_errors": "At 34 sites r²SCAN's search was repeated with twice the effort and another seed. Of their 60 forms, 49 kept their energy within 0.05 eV. Seven came out lower, by up to 0.4 eV (about 30% of r²SCAN's gap), and four higher, by up to 0.75. Forms in five compositions were relaxed again in cells eight times as large, in r²SCAN at the lower cutoff and with no new search. Some bare vacancies then gave their electrons to the band, and fell by 0.4 to 1.5 eV (30% of r²SCAN's gap or more), so the small cell can hold forms that a film wouldn't. They were all three neutral ones whose filled level lay within 0.3 eV of the conduction edge, three of 13 from there to 0.7, and seven of nine at +1 within 0.6, but none of 13 deeper forms. With electrons kept at the defect, 39 levels moved by 0.05 eV (root mean square; 4% of that gap), and 81 formation energies by 0.06, but 20 others, in which more than five atoms move over 0.5 Å, by 0.18 (15%). At the same structures, 16 r²SCAN levels differed in VASP by 0.04 eV, and 40 formation energies by 0.07 (root mean squares; 3 and 5% of the gap). From each method's conduction edge, 29 levels lay on average 0.57 eV higher in r²SCAN than in the RPA with G₀W₀'s edge, and 0.40 higher in HSE06 (19 and 14% of G₀W₀'s gap). DD-PBE0's and HISS's differed from the RPA's by 2 and 5% of it (root mean squares), though their gaps are 17% wider. Those tests were made before the hydroxyl was searched at −1. With about twice the starts its energy stayed within 0.05 eV at 17 of 24 sites, fell at six, by up to 0.3 eV (about 25% of r²SCAN's gap), and rose at one, by 0.4. A site then also starts from the whole cell's other minima, which lowered about one in eight, by a median of 0.3 eV and up to 1.2. Others may be missed by as much. In cells eight times as large, 20 forms with two electrons trapped beside one H were relaxed again too. Five of the nine whose filled level lay over r²SCAN's conduction edge or within 0.3 eV of it gave them to the band, but none of 11 deeper ones. With their electrons kept, their levels moved by 0.05 eV (root mean square; 3% of r²SCAN's gap). With the hydroxyl, 13 r²SCAN levels differed in VASP by 0.02 eV (2% of the gap), and 11 lay on average 0.57 eV over the RPA's, HSE06's 0.36 over, DD-PBE0's 0.04 under and HISS's 0.06 over (19, 12, 1 and 2% of G₀W₀'s gap). The correction for images puts its whole charge at the H, which by a model of two point charges lowers its level by about 0.02 eV.", "lab_check": "We found no measured thermodynamic level or formation energy of this defect in an amorphous film, so those and their trends with composition are unchecked. r²SCAN and HSE06 make H a shallow donor in crystalline ZnO, In₂O₃ and β-Ga₂O₃, as H or muonium is observed to be, while DD-PBE0 and HISS put its (+1/−1) level 0.3 eV under β-Ga₂O₃'s conduction edge. In dense amorphous InGaZnO₄ each method makes the lowest H⁺ stabler than the lowest H⁻ up to the conduction edge, in all eight cells, and in HSE06 no neutral atom was stable at any of 58 sites, as measured carriers and muons imply. A hydroxyl beside two trapped electrons, which was searched after that check, is stabler than the cell's lowest H⁺ at the edge in one of them in DD-PBE0 and HISS, and in none in r²SCAN or HSE06. With no bar set, H⁻'s filled level there (at the 50 or so sites where it stood out from the valence band) was on average 27% shallower in HSE06 than a measured state that grows with H but may be OH's, and 3 to 6% deeper in HISS and DD-PBE0. Five of hydrogen's harmonic wavenumbers in crystalline ZnO and In₂O₃ were 5.3% from measured ones in r²SCAN (root mean square, with the stretches' anharmonicity taken out), which just misses our bar of 5%. HSE06's gap of amorphous InGaZnO₄ is 21% under measured ones, and DD-PBE0's and HISS's are 8 to 9% over.", "cell": {"atoms": "In48 Zn24 O96", "side_Å": 13.01, "film's_density_g/cm³": 6.48}, "site": "cell 7, site 147, an O that was chosen at random, apart from its cell's others", "cell's_gap_eV": {"r²SCAN": 0.91, "HSE06": 1.94, "DD-PBE0": 2.59, "HISS": 2.83, "HSE06, relaxed": 2.01}, "calculated_static_permittivity_in_the_correction": 14.2, "charges": [{"charge": "+1", "starting_structures": "57, of which 15 went to another place or bonding", "hydrogen_is": "a hydroxyl", "hydrogen": [{"nearest_O_Å": 0.993, "next_O_Å": 1.74, "between_those_O_Å": 2.7, "nearest_O's_metals": "In at 2.23 Å (5 O), In at 2.25 Å (5 O), In at 2.29 Å (6 O)", "Bader_charge_e": 0.61}], "from_the_chosen_site_Å": 1.13, "film's_change": {"furthest_move": "Zn by 0.46 Å"}, "atoms_within_3.5_Å_xyz": "H 0.00 0.00 0.00; O -0.79 -0.61 0.02; O 1.56 0.70 0.33; Zn 0.77 0.55 2.05; O 0.32 0.70 -2.27; In -0.51 -1.30 -2.14; In 0.00 -2.44 1.05; In -2.55 0.19 1.13; O -1.19 0.72 2.59; In 1.66 2.15 -1.25; O 0.67 -1.31 2.67; O 0.17 -2.95 -0.93; O -2.57 1.78 -0.20; In -1.60 1.74 -2.09; O -0.24 3.13 -1.18; O -2.27 -0.24 -2.55", "H's_wavenumbers_cm⁻¹": [3167, 1108, 921], "formation_energy_eV": {"r²SCAN": -1.44, "HSE06": -1.29, "DD-PBE0": -1.01, "HISS": -0.98, "HSE06, relaxed": -1.25}, "of_which_the_images'_correction_in_r²SCAN_eV": 0.1}, {"charge": "0", "searched_without": "any start from the hydroxyl beside trapped electrons, which with one electron may be a form too, and the lowest", "starting_structures": "2, of which 1 trapped their charge elsewhere in the film and 1 gave electrons to the conduction band", "no_form": "r²SCAN found none here, and the hybrids weren't tried."}, {"charge": "−1", "searched_as": "H⁻ on metal", "starting_structures": "45, of which 10 went to another place or bonding and 14 gave electrons to the conduction band", "hydrogen_is": "H on metal", "hydrogen": [{"nearest_O_Å": 2.711, "its_metals": "In at 1.91 Å (5 O), In at 2.02 Å (5 O)", "Bader_charge_e": -0.49}], "from_the_chosen_site_Å": 3.2, "film's_change": {"furthest_move": "O by 1.66 Å", "move_over_0.5_Å": "1 O", "bonds_broken": "1 In–O", "bonds_made": "1 In–O"}, "atoms_within_3.5_Å_xyz": "H 0.00 0.00 0.00; In 1.21 -1.06 -1.02; In -1.43 0.14 1.43; O 0.32 0.60 2.62; O 2.71 0.40 -0.11; O -1.65 -1.99 1.07; O -2.79 0.22 -0.32; O -0.70 -1.91 -1.97; O 1.31 0.43 -2.56; Zn -2.32 -1.55 -0.85; O -1.65 2.30 0.91; In 2.26 0.88 1.85; In 1.92 2.10 -1.15; O 1.68 -2.57 0.31; Zn 0.01 -2.88 1.31; In -1.91 2.30 -1.18; O 1.57 2.67 0.94", "H's_wavenumbers_cm⁻¹": [1392, 758, 643], "highest_filled_Kohn–Sham_level_with_over_8%_on_H,_where_near_or_over_the_valence_edge_eV": {"HISS": -2.59, "HSE06, relaxed": -1.81}, "formation_energy_eV": {"r²SCAN": 1.67, "HSE06": 1.6, "DD-PBE0": 1.31, "HISS": 1.25, "HSE06, relaxed": 1.55}, "of_which_the_images'_correction_in_r²SCAN_eV": 0.09, "to_add_for_a_free_energy_eV": {"for its H, against 0.05 bar of H₂": {"100 °C": 0.29, "250 °C": 0.41}}}, {"charge": "−1", "searched_as": "a hydroxyl beside two trapped electrons", "starting_structures": "97, of which 80 gave electrons to the conduction band, 2 trapped their charge elsewhere in the film and 4 went to another place or bonding", "hydrogen_is": "a hydroxyl", "hydrogen": [{"nearest_O_Å": 0.976, "next_O_Å": 1.94, "between_those_O_Å": 2.83, "nearest_O's_metals": "Zn at 2.00 Å (4 O), Zn at 2.08 Å (5 O), In at 2.30 Å (6 O)", "Bader_charge_e": 0.57}], "trapped_electrons": {"of_the_highest_filled_level": "In with 3 O has 19% (and gains 0.69 e), In with 4 O has 12% (and gains 0.45 e)", "closest_of_those_metals": "In–In at 2.77 Å, against 3.48 in the perfect film"}, "from_the_chosen_site_Å": 3.47, "film's_change": {"furthest_move": "O by 3.39 Å", "move_over_0.5_Å": "4 O and 2 In", "bonds_broken": "5 In–O and 2 Zn–O", "bonds_made": "4 In–O and 3 Zn–O"}, "atoms_within_3.5_Å_xyz": "H 0.00 0.00 0.00; O 0.46 -0.23 0.83; O -0.01 0.33 -1.91; Zn 1.91 1.15 0.82; Zn 0.71 -2.29 0.80; In -2.58 0.68 -0.06; O 0.60 2.62 0.69; In 1.96 -0.62 -1.94; In -0.46 -0.41 2.93; In -0.14 2.39 -1.90; O -1.89 1.11 2.15; O 2.02 -2.23 -0.61; In -2.29 -2.05 0.32; O -1.09 -2.18 2.02; O 3.14 0.47 -0.54; O -0.69 -3.30 -0.46", "H's_wavenumbers_cm⁻¹": [3499, 961, 809], "trapped_electrons'_Kohn–Sham_level_eV": {"r²SCAN": -0.58, "HSE06": -1.23, "DD-PBE0": -1.86, "HISS": -1.84, "HSE06, relaxed": -1.27}, "formation_energy_eV": {"r²SCAN": 0.83, "HSE06": 0.72, "DD-PBE0": 0.42, "HISS": 0.43, "HSE06, relaxed": 0.69}, "of_which_the_images'_correction_in_r²SCAN_eV": 0.07, "relaxed_at_+1,_in_r²SCAN_at_the_lower_cutoff": {"over_the_form_given_at_+1_eV": 2.06, "film's_furthest_atom_from_its_first_place_Å": 2.7}}], "level_(+1/−1)_from_the_conduction_edge_eV": {"r²SCAN": 1.14, "HSE06": 1.01, "DD-PBE0": 0.71, "HISS": 0.71, "HSE06, relaxed": 0.97}, "that_level_with_each_form_at_−1_eV": {"searched as H⁻ on metal": {"r²SCAN": 1.55, "HSE06": 1.45, "DD-PBE0": 1.16, "HISS": 1.12, "HSE06, relaxed": 1.4}, "searched as a hydroxyl beside two trapped electrons": {"r²SCAN": 1.14, "HSE06": 1.01, "DD-PBE0": 0.71, "HISS": 0.71, "HSE06, relaxed": 0.97}}, "stable_charge_at_the_conduction_edge,_before_any_hop": {"r²SCAN": "+1", "HSE06": "+1", "DD-PBE0": "+1", "HISS": "+1", "HSE06, relaxed": "+1"}, "those_methods_agree_on_it": true, "notes": ["In the second form at −1, the film doesn't go back once the defect is undone, but in r²SCAN stays 1.80 eV over where it began."], "note_on_the_runs": "A run of rough relaxations has up to four, with the time of all and the steps of the longest.", "run_times": ["rough r²SCAN relaxations of a search, in our DFT code, 57 runs (168 to 169 atoms): 61 to 2,508 s each on 4 vCPUs (AMD EPYC, Intel Xeon).", "relaxations with a learned potential, and not DFT, 2 runs (169 atoms): 6 to 14 s each on one shared H100.", "r²SCAN relaxation and single point, in our DFT code, 5 runs (168 to 169 atoms): 189 to 255 s each on 8 vCPUs (AMD EPYC, Intel Xeon).", "single points in HSE06, DD-PBE0, HISS, with the search for lower states, in our DFT code, 3 runs (168 to 169 atoms): 41 to 51 s each on one H200.", "HSE06 relaxation and single point, in our DFT code, 3 runs (168 to 169 atoms): 23 to 25 s each on one H200.", "r²SCAN force constants by finite differences, in our DFT code, 3 runs (169 atoms): 238 to 435 s each on 8 vCPUs (AMD EPYC).", "rough r²SCAN relaxations of a search, in our DFT code, 2 runs (169 atoms): 64 to 155 s each on 8 vCPUs (AMD EPYC).", "the molecule H₂ in each method, in our DFT code (2 atoms): 141 s on 8 vCPUs (AMD EPYC).", "single points in HSE06, DD-PBE0, HISS, with the search for lower states, in our DFT code (169 atoms): 702 s on 16 vCPUs (AMD EPYC).", "HSE06 relaxation and single point, in our DFT code (169 atoms): 40 s on one H100.", "single points in r²SCAN, HSE06, DD-PBE0, HISS, with the search for lower states, in our DFT code (168 atoms): 124 s on one H200.", "single points in HSE06, with the search for lower states, in our DFT code (168 atoms): 36 s on one H200."]}